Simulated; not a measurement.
{"series": "Capture at the levels of F_C in 4H-SiC", "what_changes": "the charge", "about": "These values are gathered from the members' own records, and the series may have further members that aren't given here. A pair of members is compared in the methods that have both. The methods disagree on it if two put it in opposite orders, each by more than any stated margin, and it's otherwise too close to tell if one is within that margin. Signs are counted likewise. A percentage is null where the mean size is within the margin. Agreement between methods doesn't show that they're right.", "quantities": [{"quantity": "the level above the valence band, in eV", "methods_and_checks": ["DFT, in supercells of 120 to 224 sites, with the screened hybrid HSE06, r²SCAN with 1/ε∞ of exact exchange (DD-r²SCAN), the middle-range hybrid HISS and plain r²SCAN. Each has its own band edges and its own curves, along the line between the two charges' minima. A small v is a vacancy. HSE06's levels passed their lab check, missing 55 measured ones, mostly in Si, Ge and GaN, by 0.13 eV on average (10% of the gap), while HISS's and r²SCAN's failed it. HSE06's differences within a host missed by 0.14 eV, nearly their own mean size, its only three in oxides were about 0.4 eV too shallow, and no gate oxide or silicon nitride was checked."], "members": [{"member": "(+3/+2)", "note": "It lies on the quasi-cubic site of C. +2 is never the stable charge. Its own record has further notes.", "HSE06": 1.2, "DD-r²SCAN": 1.3, "HISS": 1.6, "r²SCAN": 0.74}, {"member": "(+2/+1)", "note": "It lies on the quasi-cubic site of C. +2 is never the stable charge. Its own record has further notes.", "HSE06": 1.02, "DD-r²SCAN": 1.18, "HISS": 1.34, "r²SCAN": 0.68}, {"member": "(+1/0)", "note": "It lies on the quasi-cubic site of C.", "HSE06": 2.87, "DD-r²SCAN": 2.98, "HISS": 3.26, "r²SCAN": 2.41}], "agreement": {"margin": 0.03, "all methods": {"on_each_member's_sign": {"disagree": 0}, "on_each_pair's_order": {"disagree": 0}}, "DD-r²SCAN against HSE06": {"on_each_member's_sign": {"disagree": 0}, "on_each_pair's_order": {"disagree": 0}, "mean_difference": 0.123, "mean_absolute_difference_as_percent_of_the_mean_size": 7.3, "mean_absolute_difference_in_changes_between_members_as_percent_of_their_mean_size": 3.2}, "HISS against HSE06": {"on_each_member's_sign": {"disagree": 0}, "on_each_pair's_order": {"disagree": 0}, "mean_difference": 0.37, "mean_absolute_difference_as_percent_of_the_mean_size": 21.8, "mean_absolute_difference_in_changes_between_members_as_percent_of_their_mean_size": 4.3}, "r²SCAN against HSE06": {"on_each_member's_sign": {"disagree": 0}, "on_each_pair's_order": {"disagree": 0}, "mean_difference": -0.42, "mean_absolute_difference_as_percent_of_the_mean_size": 24.8, "mean_absolute_difference_in_changes_between_members_as_percent_of_their_mean_size": 6.5}}}, {"quantity": "the mean of the two charges' relaxation energies, in eV", "methods_and_checks": ["DFT, in supercells of 120 to 224 sites, with the screened hybrid HSE06, r²SCAN with 1/ε∞ of exact exchange (DD-r²SCAN), the middle-range hybrid HISS and plain r²SCAN. Each has its own band edges and its own curves, along the line between the two charges' minima. A small v is a vacancy. These missed their lab check: 20 in HSE06, mostly in GaN, were too large by 0.17 eV on average (53% of their mean), as an offset and not a factor, though changes within a host were good to 28%."], "members": [{"member": "(+3/+2)", "note": "It lies on the quasi-cubic site of C. +2 is never the stable charge. Its own record has further notes.", "HSE06": 0.51, "DD-r²SCAN": 0.63, "HISS": 0.64, "r²SCAN": 0.53}, {"member": "(+2/+1)", "note": "It lies on the quasi-cubic site of C. +2 is never the stable charge. Its own record has further notes.", "HSE06": 0.89, "DD-r²SCAN": 0.89, "HISS": 0.99, "r²SCAN": 0.81}, {"member": "(+1/0)", "note": "It lies on the quasi-cubic site of C. HSE06's, DD-r²SCAN's, HISS's and r²SCAN's rest on an extended curve.", "HSE06": 0.57, "DD-r²SCAN": 0.71, "HISS": 0.73, "r²SCAN": 0.63}], "agreement": {"margin": 0.03, "all methods": {"on_each_member's_sign": {"disagree": 0}, "on_each_pair's_order": {"disagree": 0}}, "DD-r²SCAN against HSE06": {"on_each_member's_sign": {"disagree": 0}, "on_each_pair's_order": {"disagree": 0}, "mean_difference": 0.0867, "mean_absolute_difference_as_percent_of_the_mean_size": 13.2, "mean_absolute_difference_in_changes_between_members_as_percent_of_their_mean_size": 36.8}, "HISS against HSE06": {"on_each_member's_sign": {"disagree": 0}, "on_each_pair's_order": {"disagree": 0}, "mean_difference": 0.13, "mean_absolute_difference_as_percent_of_the_mean_size": 19.8, "mean_absolute_difference_in_changes_between_members_as_percent_of_their_mean_size": 15.8}, "r²SCAN against HSE06": {"on_each_member's_sign": {"disagree": 0}, "on_each_pair's_order": {"disagree": 0}, "mean_difference": 0.0, "mean_absolute_difference_as_percent_of_the_mean_size": 8.1, "mean_absolute_difference_in_changes_between_members_as_percent_of_their_mean_size": 36.8}}}, {"quantity": "the classical barrier to capturing a hole, in eV, where the level is in the gap and the curves give one under 2.5", "methods_and_checks": ["DFT, in supercells of 120 to 224 sites, with the screened hybrid HSE06, r²SCAN with 1/ε∞ of exact exchange (DD-r²SCAN), the middle-range hybrid HISS and plain r²SCAN. Each has its own band edges and its own curves, along the line between the two charges' minima. A small v is a vacancy. These missed their lab check: half of 16 in HSE06 were 0.12 to 2.3 eV where the measured activation energy is under 0.09, so a high one doesn't show that the real capture is slow."], "members": [{"member": "(+3/+2)", "note": "It lies on the quasi-cubic site of C. +2 is never the stable charge. Its own record has further notes.", "r²SCAN": 0.0}, {"member": "(+2/+1)", "note": "It lies on the quasi-cubic site of C. +2 is never the stable charge. Its own record has further notes. DD-r²SCAN's and HISS's rest on an extended curve.", "HSE06": 0.0, "DD-r²SCAN": 0.0, "HISS": 0.01, "r²SCAN": 0.02}, {"member": "(+1/0)", "note": "It lies on the quasi-cubic site of C. HSE06's is over 2.5."}]}]}